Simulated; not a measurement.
{"formula": "FeRuIr2", "space_group": "P4/mmm", "property": "relaxed structure and formation energy", "method": {"name": "r²SCAN", "program": "dft", "known_error": "On magnetic metals in our tests, it missed measured formation enthalpies by 0.08 eV per atom and volumes by 2% on average. Its competing phases and elements may have used any of our builds. Put on one zero, their energies agreed within 0.13 meV per atom in nine of ten, but about one magnetic run in fifty ended in another state."}, "notes": ["A learned potential took the relaxation's first steps, and DFT finished it. No distortion of lower symmetry was looked for, except any that an order of spins or orbitals brings, so the crystal may be unstable against one.", "The values with spin–orbit coupling rest on a further run, with no atom moved and the spins started along c. All the others leave it out.", "The hull is built from a list of measured and predicted phases of these elements, in the same method. Most of those were relaxed by a learned potential and then loosely by DFT, which in a few left the potential's cell as it was.", "In our tests the cohesive energies of 22 transition metals missed by 0.4 eV per atom on average, and a compound carries its elements' errors in proportion.", "The states at the Fermi level are averaged over about 0.1 eV.", "The formation energy is relative to ferromagnetic bcc Fe, hcp Ru and fcc Ir.", "Our list of phases has no other structure of this formula, so none was compared.", "r²SCAN puts the magnetic metals Cr, Fe and Co too low in energy beside many of their compounds, so one that has been made can seem unstable, most of all where that element is among its competing phases. In our tests, the formation energies of CoSb, Co₂P, Zr₂Co, HfCo₂, FeGe, FeSi and Cr₃Si lay about 0.1 to 0.2 eV per atom above measured ones, but those of Pt's alloys with Cr or Fe (CrPt₃, FePt, FePt₃ and Fe₃Pt) lay about as far below.", "r²SCAN can give a metal moments that are too large, or that the real one lacks, and can choose the wrong order."], "structure": {"cell": {"a": 2.71, "c": 7.373}, "sites": [["Fe", "1a", 0, 0, 0], ["Ru", "1b", 0, 0, 0.5], ["Ir", "2h", 0.5, 0.5, 0.2443]], "relaxed_in": "r²SCAN", "before_relaxation": {"source": "a calculated one from the Alexandria database", "space_group": "P4/mmm", "cell": {"a": 2.713, "c": 7.48}, "sites": [["Fe", "1a", 0, 0, 0], ["Ru", "1b", 0, 0, 0.5], ["Ir", "2h", 0.5, 0.5, 0.2455]]}}, "values": {"formation_energy_eV_per_atom": -0.08, "energy_above_hull_meV_per_atom": 47, "cohesive_energy_eV_per_atom": 6.38, "band_gap_eV": 0.0, "states_at_fermi_level_per_eV_per_atom": 0.69, "unenhanced_sommerfeld_coefficient_mJ_per_K2_per_mol_of_atoms": 1.62, "density_g_per_cm3": 16.6, "volume_Å3_per_atom": 13.54, "magnetic_order": "antiferromagnetic", "kind_of_order_is_decided_in_this_method": true, "net_moment_μB_per_formula_unit": 0.0, "formation_energy_with_spin_orbit_eV_per_atom": -0.083, "band_gap_with_spin_orbit_eV": 0.0, "states_at_fermi_level_with_spin_orbit_per_eV_per_atom": 0.72, "dimensions_of_bonding": 3, "is_polar": false, "nearest_neighbours_Å": {"Fe–Ir": 2.63, "Ru–Ir": 2.69}, "neighbours": {"Fe": "8 Ir at 2.63 Å and 4 Fe at 2.71 Å [cuboctahedron]", "Ru": "8 Ir at 2.69 Å and 4 Ru at 2.71 Å [cuboctahedron]", "Ir": "4 Fe at 2.63 Å, 4 Ru at 2.69 Å and 4 Ir at 2.71 Å [cuboctahedron]"}, "shortest_distances_of_other_pairs_Å": {"Fe–Ru": 3.69}, "lowest_mixture_of_other_formulas": [{"formula": "FeIr", "space_group": "Pm-3m", "share_of_atoms": 0.5, "formation_energy_eV_per_atom": -0.2, "structure_is_by_analogy": true}, {"formula": "RuIr", "space_group": "Pmma", "share_of_atoms": 0.5, "formation_energy_eV_per_atom": -0.052, "structure_is_from": "our own calculations"}], "energy_above_that_mixture_meV_per_atom": 47}, "run_times": {"relaxation_and_ground_state": ["The learned potential PET-OMat, first guess at the structure, which DFT may not use (4 atoms): 7 s on 4 vCPUs (AMD EPYC).", "r²SCAN single point, 14 runs: from 5 s (4 atoms, 588 k-points, light settings) to 27 s (8 atoms, 800 k-points, spin-polarised) on 4 vCPUs (AMD EPYC), summing to 2.6 min.", "r²SCAN single point, 3 runs (16 atoms, spin-polarised, light settings): from 15 s (150 k-points) to 22 s (320 k-points) on 16 vCPUs (AMD EPYC), summing to 58 s.", "r²SCAN relaxation (4 atoms, 726 k-points, spin-polarised, 5 steps): 16 s on 4 vCPUs (AMD EPYC).", "r²SCAN relaxation, 3 runs (spin-polarised): from 12 s (8 atoms, 400 k-points, 6 steps) to 33 s (16 atoms, 192 k-points, 6 steps) on 16 vCPUs (AMD EPYC), summing to 61 s.", "r²SCAN single point with band energies (8 atoms, 800 k-points, bands at 184 k-points, spin-polarised): 20 s on 16 vCPUs (AMD EPYC).", "r²SCAN single point with density of states (8 atoms, 243 k-points, 1,944-point k-mesh for the density of states, spin-polarised): 12 s on 16 vCPUs (AMD EPYC).", "r²SCAN+SOC single point with density of states (8 atoms, 243 k-points, 1,944-point k-mesh for the density of states): 31 s on 16 vCPUs (AMD EPYC).", "Together these used 60 vCPU-minutes."]}}